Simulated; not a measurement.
{"formula": "Sc6RuSn2", "space_group": "P-62m", "property": "relaxed structure and formation energy", "method": {"name": "r²SCAN", "program": "dft", "known_error": "On alloys and other crystals with few anions or none in our tests, it missed measured formation enthalpies by 0.05 eV per atom and volumes by 1.5% on average. Its competing phases and elements may have used any of our builds. Put on one zero, their energies agreed within 0.13 meV per atom in nine of ten, but about one magnetic run in fifty ended in another state."}, "notes": ["A learned potential took the relaxation's first steps, and DFT finished it. No distortion of lower symmetry was looked for, except any that an order of spins or orbitals brings, so the crystal may be unstable against one.", "The values with spin–orbit coupling rest on a further run, with no atom moved and the spins started along c. All the others leave it out.", "The hull is built from a list of measured and predicted phases of these elements, in the same method. Most of those were relaxed by a learned potential and then loosely by DFT, which in a few left the potential's cell as it was.", "In our tests the cohesive energies of 22 transition metals missed by 0.4 eV per atom on average, and a compound carries its elements' errors in proportion.", "The states at the Fermi level are averaged over about 0.1 eV.", "A label such as Sc1 counts that element's sites, in the structure's order.", "The formation energy is relative to hcp Sc (ferromagnetic in r²SCAN, unlike the real metal; the moments lower that metal by about 40 meV per Sc atom), hcp Ru and grey Sn.", "Our list of phases has no other structure of this formula, so none was compared.", "r²SCAN puts grey tin, the reference for Sn, about 0.1 eV per atom too far below white tin, the metal (against the real difference in Mehl et al., arXiv:2010.07168). So a metal's formation energy can be about 0.1 eV too high for each Sn atom, as our fit to measured intermetallics also finds, with a wide scatter. That changes its energy above the hull only where elemental Sn is a competing phase."], "caution": "Some of these results are doubtful; see the notes after them.", "structure": {"cell": {"a": 7.662, "c": 3.987}, "sites": [["Sc", "3f", 0.3982, 0, 0], ["Sc", "3g", 0.7622, 0, 0.5], ["Ru", "1a", 0, 0, 0], ["Sn", "2d", "1/3", "2/3", 0.5]], "relaxed_in": "r²SCAN", "before_relaxation": {"source": "a calculated one from the Alexandria database", "space_group": "P-62m", "cell": {"a": 7.802, "c": 3.847}, "sites": [["Sc", "3f", 0.3915, 0, 0], ["Sc", "3g", 0.7604, 0, 0.5], ["Ru", "1a", 0, 0, 0], ["Sn", "2d", "1/3", "2/3", 0.5]]}}, "values": {"formation_energy_eV_per_atom": -0.586, "energy_above_hull_meV_per_atom": 32, "cohesive_energy_eV_per_atom": 4.69, "band_gap_eV": 0.0, "states_at_fermi_level_per_eV_per_atom": 0.45, "unenhanced_sommerfeld_coefficient_mJ_per_K2_per_mol_of_atoms": 1.07, "density_g_per_cm3": 4.98, "volume_Å3_per_atom": 22.52, "magnetic_order": "ferromagnetic", "kind_of_order_is_decided_in_this_method": true, "net_moment_μB_per_formula_unit": 0.97, "formation_energy_with_spin_orbit_eV_per_atom": -0.586, "band_gap_with_spin_orbit_eV": 0.0, "states_at_fermi_level_with_spin_orbit_per_eV_per_atom": 0.46, "dimensions_of_bonding": 3, "is_polar": false, "nearest_neighbours_Å": {"Sc–Ru": 2.7, "Sc–Sn": 2.99}, "neighbours": {"Sc1": "1 Ru at 3.05 Å, 4 Sn at 3.08 Å and 6 Sc (4 at 3.32 and 2 at 3.43 Å)", "Sc2": "2 Ru at 2.70 Å (95° apart), 2 Sn at 2.99 Å and 8 Sc (2 at 3.16, 4 at 3.32 and 2 at 3.43 Å)", "Ru": "9 Sc (6 at 2.70 and 3 at 3.05 Å) [tricapped trigonal prism]", "Sn": "9 Sc (3 at 2.99 and 6 at 3.08 Å)"}, "shortest_distances_of_other_pairs_Å": {"Ru–Ru": 3.99, "Sn–Sn": 3.99}, "lowest_mixture_of_other_formulas": [{"formula": "Sc5Sn3", "space_group": "P6_3/mcm", "share_of_atoms": 0.593, "formation_energy_eV_per_atom": -0.753, "structure_is_from": "the Materials Project"}, {"formula": "Sc11Ru4", "space_group": "Fm-3m", "share_of_atoms": 0.37, "formation_energy_eV_per_atom": -0.411, "structure_is_from": "the Materials Project"}, {"formula": "Sc2Ru", "space_group": "I4/mmm", "share_of_atoms": 0.037, "formation_energy_eV_per_atom": -0.506, "structure_is_from": "OQMD"}], "energy_above_that_mixture_meV_per_atom": 32}, "notes_on_the_results": {"notes": ["DFT often gives a metal weak moments that the real one lacks, so this one's may not be real."]}, "run_times": {"relaxation_and_ground_state": ["The learned potential PET-MAD, first guess at the structure, which DFT may not use (9 atoms): 16 s on 4 vCPUs (AMD EPYC).", "r²SCAN single point, 7 runs (9 atoms): from 11 s (250 k-points, light settings) to 60 s (250 k-points, spin-polarised, light settings) on 4 vCPUs (AMD EPYC), summing to 3.7 min.", "r²SCAN single point, 5 runs (spin-polarised): from 28 s (18 atoms, 5×5×5 k-mesh, light settings) to 2.4 min (18 atoms, 180 k-points, light settings) on 16 vCPUs (AMD EPYC), summing to 5.5 min.", "r²SCAN relaxation (9 atoms, 250 k-points, spin-polarised, 7 steps): 35 s on 16 vCPUs (AMD EPYC).", "r²SCAN single point with band energies (9 atoms, 637 k-points, bands at 128 k-points, spin-polarised): 37 s on 16 vCPUs (AMD EPYC).", "r²SCAN single point with density of states (9 atoms, 128 k-points, 1,024-point k-mesh for the density of states, spin-polarised): 22 s on 16 vCPUs (AMD EPYC).", "r²SCAN+SOC single point with density of states (9 atoms, 128 k-points, 1,024-point k-mesh for the density of states): 59 s on 16 vCPUs (AMD EPYC).", "Together these used 2.4 vCPU-hours."]}}